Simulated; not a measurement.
{"formula": "Sc4AsSe4", "space_group": "I4/m", "property": "surface energy and work function", "of": {"face": "(1 0 1)", "termination": "Se, with Sc at 0.52 Å beneath it as cut"}, "method": {"name": "r²SCAN on a slab", "program": "dft", "known_error": "In our r²SCAN tests, work functions were 0.2 eV too low on average and up to 0.7 (37 faces of 16 crystals), and five elements' mean surface energies within 21% of measurement; compounds' are untested."}, "notes": ["The surface stress is rough: in our test on one face of a metal, it went from 0.8 to 1.9 N/m with the mesh and the thickness.", "The cut breaks 13.7 Sc–Se (2.74 to 2.80 Å) bonds per nm², for the two new faces together.", "The slab is bare and stoichiometric. A learned potential (PET-OMat) chose its cut and starting positions, from which r²SCAN relaxed it. A reconstruction may have been missed, and no other thickness was tried."], "values": {"surface_energy_J_per_m2": 0.63, "work_function_eV": 3.84, "tensile_surface_stress_averaged_over_directions_N_per_m": 0.0, "outer_atoms_move_out_from_slab_middle_A": {"Se": 0.0}}, "structure": {"cell": {"a": 8.592, "c": 5.477}, "sites": [["Sc", "8h", 0.0975, 0.2881, 0], ["As", "2a", 0, 0, 0], ["Se", "8h", 0.1968, 0.5989, 0]], "relaxed_in": "r²SCAN", "starting_structure": "a calculated one from the Alexandria database", "slab": {"atoms": 27, "thickness_A": 13.9, "surface_cell": {"a": 6.66, "b": 6.66, "gamma": 80.3}}}, "ground_state": {"method": "r²SCAN", "program": "dft", "energy_above_hull_meV_per_atom": 78, "magnetic_order": "none"}, "run_times": {"this_property": ["The learned potential PET-OMat, first guess at the structure, which DFT may not use (9 atoms): 9 s on 4 vCPUs (AMD EPYC).", "The learned potential PET-OMat, screening and relaxations of candidate slabs, 3 runs (at most 112 atoms): from 36 s (1 face) to 3.0 min (14 faces) on 16 vCPUs (AMD EPYC), summing to 4.5 min.", "r²SCAN relaxation in a fixed cell, 4 runs (cell with vacuum): from 36 s (36 atoms, 25 k-points, 5 steps) to 1.7 min (54 atoms, 24 k-points, 5 steps) on 16 vCPUs, summing to 4.3 min.", "r²SCAN single point, 8 runs: from 31 s (36 atoms, 49 k-points, cell with vacuum) to 1.9 min (54 atoms, 54 k-points, cell with vacuum) on 16 vCPUs, summing to 8.5 min.", "Together these used 4.6 vCPU-hours.", "These runs were for 4 cuts of its faces together."]}}